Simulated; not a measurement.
{"material": "amorphous SiO₂/largely crystalline HfO₂ with an oxide layer of 50% Nb and 50% Y", "family": "dipole layers between amorphous silica and largely crystalline hafnia", "design": {"dopant": "Nb", "codopant": "Y", "share": 50}, "added_cations_1e14_per_cm2": {"Nb": 3.63, "Y": 3.63}, "method": "Learned potentials made this structure. NEP89 quenched the two films, and PET-MAD relaxed them, and then, with every mass set to 25 u, melted the middle of the stack at 5000 K, held it at 3200 K for 4.5 ps, cooled it to 1400 K in 9 ps and then to 100 K, and relaxed it. r²SCAN at 500 eV (PAW, Γ point, dipole correction) then relaxed it for up to 12 steps, towards 0.12 eV/Å. Atoms tagged 0 stayed where the potentials put them, and those tagged 2 moved as one body. The undoped stacks' and crystalline oxides' values were calculated beforehand in the DFT code, with the same PAW files. A threshold shift is the vacuum step of a blank, which is the same stack with a layer of HfO₂, less this stack's.", "check_against_measurements": "This method missed its check: for six elements, differences between mean shifts were 0.32 V off, where 0.25 was allowed and predicting no change gives 0.44. That supports a large change's direction, and not its size. The other quantities are unchecked. No measured shift was compared for Nb. Measured with Y alone, in other stacks: −0.14 V for 0.1 nm of its oxide, and −0.22 V for 0.7 nm (Zheng et al., IEEE Transactions on Electron Devices, 2022).", "limits": "There is no silicon channel, gate metal or fixed charge, and the layer was put at the interface by hand. The potentials have no explicit long-range electrostatics. PET-MAD's energies favour large dipoles more than r²SCAN's do, so it probably exaggerates differences between layers. The slab's free faces can set its gap. The melt's height is fixed by an assumed volume for each oxide, which the added thickness mostly repeats.", "note": "This is one small glass. Its step scatters from glass to glass by 0.6 to 1.2 V, depending on the layer, so only the mean of many is a prediction. A state's shares are as the DFT code divides it among the atoms, and another division would give other shares.", "zero_of_the_shifts": "The blank only adds HfO₂ to HfO₂, which should shift nothing, yet its vacuum step lies 0.26 ± 0.05 V from that of the stack with no layer, for an unknown cause. So the zero of these shifts is unsure by about that much, and those from the blank were mostly more negative than the measured ones. This layer's mean shift is negative from the blank and positive from the stack with no layer, so the calculation doesn't show which way it moves a threshold.", "threshold_shift_of_all_cells_V": {"mean": -0.158, "standard_error": 0.061, "cells": 126, "mean_from_the_stack_with_no_layer": 0.104}, "r2SCAN": {"vacuum_step_hafnia_less_silica_eV": -2.218, "slab_gap_eV": 3.432, "highest_filled_state_shares": {"Si": 0.03, "O": 0.96, "Hf": 0.0, "Y": 0.01, "Nb": 0.0}, "lowest_empty_state_shares": {"Si": 0.01, "O": 0.29, "Hf": 0.03, "Y": 0.0, "Nb": 0.67}, "threshold_shift_V": 0.524, "largest_force_left_eV_per_angstrom": 0.081, "dopants": {"Nb": {"effective_coordination_number": 4.54, "oxygen_bond_angstrom": 1.903, "share_of_its_oxygens_on_Si": 0.5, "share_of_its_oxygens_on_Hf": 0.33}, "Y": {"effective_coordination_number": 5.05, "oxygen_bond_angstrom": 2.243, "share_of_its_oxygens_on_Si": 0.42, "share_of_its_oxygens_on_Hf": 0.47}}, "Si_O_Si_bridges": 41, "oxygens_on_one_Si": 14, "O_O_bonds": 0}, "structure_from_the_learned_potentials": {"cell_angstrom": [10.5, 10.5, 30.0], "elements": "Si O O O O O Si O O O O O Si Si O Si O O O Si O O O Si O Si Si Si O O Si Si O Si Si Si O O O Si Si O Si O O Si O O O O O Si O Si O O O O Si O Si O Si O O O O O O O O O O O O O O O Hf Hf O O O O O Hf Hf Hf Hf O O O O O O O Hf O Hf Hf O Hf O Hf Hf O O O O O Hf O O O O O O Hf O O O Hf O O Hf Hf O Hf O O Hf O Hf Hf O Hf O O O O O O Hf Hf O O O Y O O O O O O O O Y O Nb O Y O O O Y Nb Nb Nb", "tags": "110111110011111110000100100001110110001000001000001010101010001011100111111222121221212111212211212222212221112112122112121111122212212211122211111111111111111111111111", "positions_angstrom": [[10.21, 2.364, 11.852], [10.001, 5.238, 10.807], [5.498, 1.942, 7.997], [3.639, 7.874, 10.141], [0.812, 3.322, 12.492], [2.294, 5.727, 10.885], [3.348, 6.277, 9.822], [8.726, 9.335, 13.391], [8.62, 5.064, 6.897], [3.021, 6.167, 8.203], [2.768, 0.866, 12.547], [4.948, 4.697, 12.702], [5.007, 8.446, 10.81], [4.903, 3.207, 13.37], [9.234, 7.601, 11.319], [2.858, 1.259, 14.148], [5.541, 7.298, 11.884], [2.45, 4.68, 5.994], [6.457, 4.384, 8.226], [3.416, 8.642, 6.458], [3.221, 0.674, 7.637], [8.474, 6.218, 9.166], [1.993, 8.897, 7.254], [6.089, 3.212, 7.174], [6.551, 1.462, 16.789], [8.752, 9.887, 7.519], [2.376, 6.126, 6.688], [6.188, 8.374, 8.009], [5.011, 3.895, 6.171], [3.788, 1.449, 10.085], [9.726, 6.697, 10.059], [4.1, 0.897, 11.59], [9.232, 0.253, 6.22], [5.617, 5.676, 11.562], [8.692, 4.745, 11.776], [0.744, 7.982, 7.78], [3.233, 3.182, 7.99], [9.786, 8.64, 7.692], [0.534, 7.35, 9.318], [7.53, 5.58, 8.013], [8.826, 3.444, 6.798], [0.48, 1.343, 7.837], [0.002, 1.269, 6.277], [3.533, 9.895, 5.428], [4.794, 5.525, 10.164], [3.462, 3.5, 6.39], [7.404, 2.807, 6.327], [4.726, 8.61, 7.391], [8.807, 0.345, 8.838], [3.287, 2.171, 5.483], [5.697, 6.902, 16.114], [3.953, 1.818, 8.538], [9.949, 1.018, 12.71], [2.821, 0.724, 6.03], [0.436, 4.666, 15.99], [9.991, 2.781, 5.87], [5.066, 2.04, 12.251], [9.069, 2.975, 8.34], [7.332, 7.14, 16.261], [6.768, 6.92, 7.591], [9.789, 1.638, 8.897], [0.836, 6.633, 6.85], [8.841, 0.387, 13.673], [7.237, 9.408, 7.345], [4.763, 9.911, 11.481], [10.471, 1.878, 10.324], [8.749, 3.146, 11.802], [3.229, 7.18, 5.777], [1.272, 0.677, 5.516], [6.56, 7.068, 18.971], [7.182, 5.231, 11.437], [6.111, 8.589, 9.616], [3.897, 7.14, 18.944], [1.051, 5.174, 20.435], [9.471, 4.307, 18.696], [10.1, 5.351, 24.523], [2.042, 5.356, 24.562], [7.61, 3.608, 22.754], [2.622, 1.76, 19.044], [0.894, 0.101, 24.143], [6.45, 10.45, 18.785], [10.137, 3.6, 22.566], [2.044, 8.85, 24.562], [7.62, 8.501, 17.063], [4.844, 5.362, 24.504], [10.361, 0.11, 20.348], [3.475, 8.855, 23.028], [10.297, 3.566, 20.453], [2.668, 5.513, 19.218], [3.72, 8.83, 20.877], [4.846, 1.862, 24.506], [1.032, 8.915, 20.594], [10.136, 7.102, 22.566], [4.885, 7.107, 22.546], [8.041, 7.145, 14.814], [6.25, 1.792, 20.48], [8.728, 5.358, 23.05], [3.104, 6.512, 14.689], [8.727, 1.858, 23.05], [0.895, 7.103, 24.145], [7.613, 7.11, 22.755], [6.135, 0.11, 24.138], [4.844, 8.86, 24.502], [2.526, 8.804, 19.138], [0.896, 3.602, 24.145], [2.356, 0.102, 22.744], [4.884, 3.606, 22.55], [8.85, 2.409, 17.167], [8.991, 5.302, 20.96], [3.762, 5.472, 20.926], [6.137, 3.609, 24.137], [5.95, 3.094, 14.588], [6.313, 8.85, 20.71], [7.284, 5.36, 24.567], [3.758, 1.766, 20.876], [2.359, 3.606, 22.748], [10.1, 8.859, 24.522], [7.735, 8.785, 19.12], [3.558, 1.88, 17.212], [2.046, 1.852, 24.562], [9.089, 0.107, 18.7], [6.137, 7.11, 24.135], [6.256, 5.309, 20.738], [1.006, 1.918, 20.45], [5.201, 7.114, 20.5], [7.739, 5.448, 19.297], [8.929, 1.929, 20.625], [3.476, 1.855, 23.03], [7.287, 1.862, 24.572], [7.609, 0.112, 22.756], [5.191, 3.557, 20.434], [7.284, 8.861, 24.568], [3.475, 5.357, 23.03], [5.161, 0.044, 20.482], [2.356, 7.105, 22.743], [8.727, 8.861, 23.049], [9.01, 8.988, 20.857], [7.989, 5.76, 17.025], [3.076, 5.368, 17.151], [4.883, 0.108, 22.549], [10.104, 1.852, 24.519], [10.135, 0.099, 22.563], [10.475, 7.106, 20.432], [7.553, 1.686, 18.825], [7.39, 1.142, 13.66], [1.565, 1.465, 15.125], [3.25, 8.648, 16.919], [2.4, 3.427, 16.19], [1.286, 0.004, 18.62], [3.998, 0.359, 14.81], [1.363, 7.12, 18.868], [8.463, 3.746, 15.116], [9.137, 0.749, 15.246], [3.576, 3.646, 19.166], [9.071, 7.144, 19.087], [9.25, 5.471, 13.105], [4.694, 0.138, 16.803], [3.823, 10.488, 18.935], [9.202, 7.497, 13.293], [1.133, 2.66, 17.833], [0.096, 0.937, 16.9], [3.419, 2.919, 14.098], [0.429, 7.394, 13.657], [6.761, 3.634, 18.889], [1.192, 5.401, 12.621], [3.782, 6.927, 16.261], [7.475, 2.141, 15.307], [9.335, 4.319, 16.714]]}, "structure_after_r2SCAN": {"cell_angstrom": [10.5, 10.5, 30.0], "elements": "Si O O O O O Si O O O O O Si Si O Si O O O Si O O O Si O Si Si Si O O Si Si O Si Si Si O O O Si Si O Si O O Si O O O O O Si O Si O O O O Si O Si O Si O O O O O O O O O O O O O O O Hf Hf O O O O O Hf Hf Hf Hf O O O O O O O Hf O Hf Hf O Hf O Hf Hf O O O O O Hf O O O O O O Hf O O O Hf O O Hf Hf O Hf O O Hf O Hf Hf O Hf O O O O O O Hf Hf O O O Y O O O O O O O O Y O Nb O Y O O O Y Nb Nb Nb", "tags": "110111110011111110000100100001110110001000001000001010101010001011100111111222121221212111212211212222212221112112122112121111122212212211122211111111111111111111111111", "positions_angstrom": [[10.297, 2.341, 11.834], [10.038, 5.176, 10.716], [5.498, 1.942, 7.997], [3.683, 7.841, 10.144], [0.902, 3.295, 12.47], [2.355, 5.686, 10.866], [3.394, 6.252, 9.803], [8.831, 9.305, 13.353], [8.62, 5.064, 6.897], [3.021, 6.167, 8.203], [2.826, 0.855, 12.494], [5.028, 4.659, 12.639], [5.052, 8.412, 10.802], [5.024, 3.171, 13.296], [9.285, 7.559, 11.268], [2.972, 1.249, 14.074], [5.619, 7.257, 11.851], [2.45, 4.68, 5.994], [6.457, 4.384, 8.226], [3.416, 8.642, 6.458], [3.221, 0.674, 7.637], [8.481, 6.228, 9.15], [1.993, 8.897, 7.254], [6.089, 3.212, 7.174], [6.701, 1.501, 16.692], [8.752, 9.887, 7.519], [2.376, 6.126, 6.688], [6.188, 8.374, 8.009], [5.011, 3.895, 6.171], [3.82, 1.424, 10.075], [9.766, 6.649, 10.008], [4.167, 0.86, 11.554], [9.232, 0.253, 6.22], [5.693, 5.644, 11.505], [8.768, 4.705, 11.727], [0.744, 7.982, 7.78], [3.233, 3.182, 7.99], [9.786, 8.64, 7.692], [0.566, 7.338, 9.306], [7.53, 5.58, 8.013], [8.826, 3.444, 6.798], [0.48, 1.343, 7.837], [0.002, 1.269, 6.277], [3.533, 9.895, 5.428], [4.85, 5.508, 10.12], [3.462, 3.5, 6.39], [7.404, 2.807, 6.327], [4.726, 8.61, 7.391], [8.807, 0.345, 8.838], [3.287, 2.171, 5.483], [5.83, 6.976, 16.046], [3.953, 1.818, 8.538], [10.086, 0.971, 12.665], [2.821, 0.724, 6.03], [0.598, 4.651, 15.779], [9.991, 2.781, 5.87], [5.164, 1.988, 12.199], [9.069, 2.975, 8.34], [7.467, 7.159, 16.14], [6.768, 6.92, 7.591], [9.789, 1.638, 8.897], [0.836, 6.633, 6.85], [8.958, 0.354, 13.609], [7.237, 9.408, 7.345], [4.807, 9.87, 11.478], [10.512, 1.88, 10.3], [8.831, 3.111, 11.829], [3.229, 7.18, 5.777], [1.272, 0.677, 5.516], [6.784, 7.104, 18.815], [7.252, 5.175, 11.389], [6.146, 8.583, 9.612], [4.117, 7.15, 18.738], [1.261, 5.182, 20.252], [9.662, 4.319, 18.51], [10.316, 5.387, 24.339], [2.259, 5.392, 24.378], [7.827, 3.644, 22.57], [2.839, 1.777, 18.897], [1.111, 0.137, 23.959], [6.677, 10.469, 18.636], [10.353, 3.636, 22.382], [2.26, 8.886, 24.378], [7.834, 8.524, 16.903], [5.06, 5.398, 24.32], [10.585, 0.131, 20.188], [3.691, 8.891, 22.844], [10.514, 3.579, 20.262], [2.879, 5.529, 19.057], [3.942, 8.845, 20.696], [5.062, 1.898, 24.322], [1.244, 8.936, 20.428], [10.353, 7.138, 22.382], [5.102, 7.143, 22.361], [8.104, 7.086, 14.674], [6.462, 1.821, 20.319], [8.944, 5.394, 22.866], [3.264, 6.609, 14.595], [8.943, 1.894, 22.866], [1.111, 7.139, 23.96], [7.829, 7.146, 22.57], [6.352, 0.146, 23.954], [5.061, 8.896, 24.318], [2.734, 8.834, 18.966], [1.112, 3.638, 23.961], [2.573, 0.138, 22.56], [5.101, 3.642, 22.365], [9.009, 2.455, 16.999], [9.215, 5.34, 20.775], [3.978, 5.509, 20.75], [6.353, 3.645, 23.953], [6.09, 3.082, 14.501], [6.534, 8.874, 20.554], [7.501, 5.396, 24.383], [3.978, 1.796, 20.703], [2.575, 3.642, 22.563], [10.316, 8.895, 24.338], [7.956, 8.813, 18.953], [3.732, 1.889, 17.066], [2.262, 1.888, 24.378], [9.306, 0.156, 18.544], [6.353, 7.146, 23.95], [6.47, 5.343, 20.574], [1.218, 1.931, 20.314], [5.412, 7.147, 20.317], [7.944, 5.475, 19.134], [9.136, 1.969, 20.462], [3.692, 1.891, 22.846], [7.503, 1.898, 24.388], [7.825, 0.148, 22.572], [5.41, 3.592, 20.255], [7.5, 8.897, 24.384], [3.691, 5.393, 22.846], [5.386, 0.063, 20.31], [2.572, 7.141, 22.559], [8.943, 8.897, 22.864], [9.228, 9.012, 20.678], [8.13, 5.783, 16.893], [3.218, 5.385, 17.002], [5.1, 0.144, 22.365], [10.32, 1.888, 24.334], [10.351, 0.135, 22.379], [10.687, 7.119, 20.249], [7.756, 1.714, 18.676], [7.519, 1.124, 13.582], [1.7, 1.458, 15.065], [3.379, 8.714, 16.805], [2.567, 3.455, 16.079], [1.499, 0.037, 18.477], [4.131, 0.352, 14.698], [1.582, 7.142, 18.711], [8.596, 3.778, 14.975], [9.261, 0.742, 15.173], [3.797, 3.672, 18.995], [9.3, 7.171, 18.898], [9.362, 5.452, 13.03], [4.878, 0.14, 16.652], [4.041, 10.509, 18.78], [9.313, 7.475, 13.205], [1.316, 2.702, 17.742], [0.279, 0.963, 16.773], [3.542, 2.899, 14.029], [0.54, 7.372, 13.579], [6.956, 3.666, 18.732], [1.279, 5.375, 12.606], [3.922, 6.985, 16.173], [7.638, 2.148, 15.211], [9.493, 4.368, 16.532]]}, "run_times": ["melt and quench of 2 cells with the learned potential PET-MAD, 64 runs (168 atoms): 2,430 to 6,181 s each on 4 vCPUs (AMD EPYC, Intel Xeon).", "r²SCAN relaxation, 128 runs (168 atoms): 105 to 1,023 s each on 16 vCPUs (AMD EPYC, Intel Xeon).", "HSE06 single point, 4 runs (168 atoms): 433 to 1,474 s each on 16 vCPUs (AMD EPYC, Intel Xeon)."]}